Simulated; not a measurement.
{"formula": "Pr2Pd2In", "space_group": "P4/mbm", "property": "surface energy and work function", "of": {"face": "(1 0 0)", "termination": "half a plane of In, with Pd at 0.99 Å beneath it as cut"}, "method": {"name": "r²SCAN on a slab", "program": "our DFT code", "known_error": "In our r²SCAN tests, work functions were 0.2 eV too low on average and up to 0.7 (37 faces of 16 crystals), and five elements' mean surface energies within 21% of measurement; compounds' are untested."}, "notes": ["The surface stress is rough: in our test on one face of a metal, it went from 0.8 to 1.9 N/m with the mesh and the thickness.", "The cut leaves half of one plane on each side, and a face that ends in a whole plane can have very different values.", "The slab is bare and stoichiometric. A learned potential (PET-OMat) chose its cut and starting positions, from which r²SCAN relaxed it. A reconstruction may have been missed, and no other thickness was tried.", "The remaining notes are on the crystal's structure and ground state.", "Pr is calculated as trivalent, with its 4f electrons held in the core, so their moment and levels are left out. Its PAW file is pslibrary's, regenerated with an added f projector that was set by agreement with VASP."], "structure": {"cell": {"a": 7.858, "c": 3.92}, "sites": [["Pr", "4g", 0.1766, 0.6766, 0], ["Pd", "4h", 0.3738, 0.8738, 0.5], ["In", "2b", 0, 0, 0.5]], "relaxed_in": "r²SCAN", "starting_structure": "a calculated one from the Materials Project", "slab": {"atoms": 40, "thickness_A": 15.7, "surface_cell": {"a": 3.92, "b": 15.72, "gamma": 90.0}}}, "values": {"surface_energy_J_per_m2": 1.15, "work_function_eV": 3.7, "tensile_surface_stress_averaged_over_directions_N_per_m": 0.3, "outer_atoms_move_out_from_slab_middle_A": {"In": -0.33}}, "ground_state": {"method": "r²SCAN", "program": "our DFT code", "energy_above_hull_meV_per_atom": 0, "magnetic_order_without_4f_moments": "none"}, "notes_on_the_results": {"notes": ["The cut breaks 13.0 Pr–In (3.50 Å), 13.0 Pr–Pd (3.11 Å), 6.5 Pd–In (3.10 Å), 3.2 Pd–Pd (2.81 Å) and 3.2 Pr–Pr (3.92 Å) bonds per nm², for the two new faces together.", "Another cut of this face gives 1.16 J/m², as the mean of its two sides."]}, "run_times": {"this_property": ["The learned potential PET-OMat, first guess at the structure, which DFT may not use (10 atoms): 9 s on 4 vCPUs (AMD EPYC).", "The learned potential PET-OMat, screening and relaxations of candidate slabs, 3 runs (at most 112 atoms): from 37 s (1 face) to 2.7 min (10 faces) on 16 vCPUs (AMD EPYC), summing to 4.2 min.", "Our DFT code, r²SCAN relaxation in a fixed cell, 6 runs (cell with vacuum): from 44 s (20 atoms, 50 k-points, 4 steps) to 4.0 min (60 atoms, 20 k-points, 5 steps) on 16 vCPUs (AMD EPYC), summing to 9.4 min.", "Our DFT code, r²SCAN single point, 11 runs: from 18 s (10 atoms, 882 k-points) to 4.0 min (60 atoms, 42 k-points, cell with vacuum) on 16 vCPUs (AMD EPYC), summing to 11 min.", "Together these used 6.6 vCPU-hours.", "These runs were for 6 cuts of its faces together."]}}